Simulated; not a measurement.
{"material": "ZrAl₃ on SiGe(001)", "family": "metallic compounds on silicon and germanium", "design": {"semiconductor": "SiGe", "face": "(001)", "contact": "ZrAl3"}, "name": "ZrAl₃ on SiGe(001)", "semiconductor": "SiGe", "semiconductor_face": "(001)", "contact": "ZrAl3", "contact_structure": "relaxed from COD 2100751", "contact_space_group": "I4/mmm", "spin": "none, so any magnetic order is left out", "terminating_element": null, "segregated_element": null, "method": "Periodic cells of alternating semiconductor and contact, each with two interfaces and its own orientation of the contact, which takes the strain. The learned potential PET-MAD chose each cell's endings and arrangement. Our DFT code then relaxed all but the semiconductor's middle in r²SCAN (PAW, 480 eV). A barrier joins r²SCAN's Fermi level to the bulk's HSE06 band edges through the electrostatic potential in that middle, with spin–orbit coupling in the valence edge. It and the interface energy are means of the cell's two interfaces. The interface energy is against the bulk semiconductor and the strained contact, whose strain energy is the learned potential's, at the chemical potentials given, which are in the middle of any range that is left free, and against the pure element for any added atoms. That with no reservoir has each cell at the potentials that favour it least, of those that the two crystals allow. A relaxation has settled once its forces are under 0.12 eV/Å and the next step promises under 0.03 eV, or once they are under 0.35 eV/Å and two steps have gained under 0.03 eV.", "check_against_measurements": {"summary": "This method failed its comparison with measurements on such contacts. Against published barriers of 12 compound contacts on Si and Ge, half of them sputtered nitrides and most with one reading, it was 0.30 eV off (root mean square). The difference between two contacts was 0.36 eV off, which is worse than the 0.26 eV of predicting none, and had the right sign in only 7 of 18 pairs that differ by 0.2 eV or more. Three of the nitrides, including the worst miss, had an amorphous layer at the interface, which the calculation lacks, but it fails without them too. SiGe and interface energies are unchecked. So these values are this method's, and aren't known to be a real contact's.", "properties": {}}, "notes": ["every interface is clean and at 0 K; the search lets the outer 3 to 4 Å of each crystal mix, which for a reactive metal can take up most or all of the contact, as that may be only 11 Å thick", "the search is short and can miss the lowest arrangement, and the barriers have no image lowering or band bending", "the k-mesh is shifted to leave out the zone's centre, so states at a band's very edge aren't sampled; a negative barrier means that the Fermi level lies in the band, and its size is rough", "VASP supplied the band edges' small steps from the k-mesh to the true extrema, and the spin–orbit shift", "SiGe is an ordered crystal, which stands for the alloy with equal parts"], "caution": "Some of these results are doubtful; see the notes after them.", "electron_barrier_eV": 0.07, "hole_barrier_eV": 0.96, "hse06_band_gap_eV": 1.03, "interface_energy_J_per_m2": 0.57, "interface_energy_with_no_reservoir_J_per_m2": 1.23, "values_are": "means over the cells", "cells_without_a_result": 0, "barrier_standard_error_eV": 0.3, "barrier_standard_error_is": "from the difference between a cell's two interfaces", "chemical_potentials_against_the_elements_eV": {"Si": 0.01, "Ge": 0.01, "Zr": -1.07, "Al": -0.35}, "cells": [{"contact_face": "(001)", "contact_strains_percent": [-2.0, -2.0], "area_angstrom2": 61.5, "formula": "Al37Ge32Si31Zr17", "electron_barrier_eV": 0.07, "hole_barrier_eV": 0.96, "interface_energy_J_per_m2": 0.57, "rough_electron_barriers_at_the_semiconductors_upper_and_lower_faces_from_the_field_in_its_middle_eV": [0.37, -0.23], "depth_of_the_deepest_atom_whose_bonding_differs_from_the_bulks_angstrom": 5.5, "k_mesh": [4, 4, 1], "largest_force_eV_per_angstrom": 0.033, "relaxation_settled": true, "thickest_mixed_layer_angstrom": 2.3, "contact_atoms": 54, "contact_atoms_over_3.6_angstrom_from_the_semiconductors": 30, "structure_from_the_learned_potential": {"lattice_angstrom": [[7.841, 0.0, 0.0], [0.0, 7.841, 0.0], [0.007, -0.002, 36.304]], "species": ["Al", "Al", "Al", "Al", "Al", "Al", "Al", "Al", "Al", "Al", "Al", "Ge", "Zr", "Zr", "Zr", "Zr", "Si", "Si", "Si", "Ge", "Zr", "Ge", "Ge", "Ge", "Ge", "Si", "Si", "Si", "Si", "Ge", "Ge", "Ge", "Ge", "Si", "Si", "Si", "Si", "Ge", "Ge", "Ge", "Ge", "Si", "Si", "Si", "Si", "Ge", "Ge", "Ge", "Ge", "Si", "Si", "Si", "Si", "Ge", "Ge", "Ge", "Ge", "Si", "Si", "Si", "Si", "Ge", "Ge", "Ge", "Ge", "Si", "Si", "Si", "Si", "Ge", "Ge", "Ge", "Ge", "Si", "Si", "Si", "Si", "Zr", "Zr", "Zr", "Zr", "Ge", "Ge", "Al", "Al", "Al", "Al", "Al", "Al", "Al", "Al", "Al", "Al", "Al", "Al", "Al", "Al", "Zr", "Zr", "Zr", "Zr", "Al", "Al", "Al", "Al", "Al", "Al", "Al", "Al", "Zr", "Zr", "Zr", "Zr", "Al", "Al", "Al", "Al"], "cartesian_positions_angstrom": [[1.93, 5.884, -13.116], [3.909, 0.038, -13.098], [1.986, 1.963, -13.099], [3.91, 3.884, -13.095], [5.884, 5.884, -13.114], [5.834, 1.963, -13.099], [7.827, 7.849, -13.101], [7.828, 3.917, -13.101], [3.901, 5.883, -11.27], [7.833, 1.962, -11.212], [7.829, 5.886, -11.176], [3.912, 1.965, -10.775], [5.854, 0.03, -10.753], [5.859, 3.897, -10.753], [1.967, 3.903, -10.746], [1.97, 0.025, -10.745], [2.676, 5.88, -8.93], [1.186, 1.961, -8.878], [6.649, 1.961, -8.873], [5.063, 5.878, -8.902], [7.828, 5.882, -8.323], [2.001, 0.05, -7.665], [1.997, 3.866, -7.664], [5.852, 3.843, -7.637], [5.853, 0.075, -7.64], [3.918, 3.896, -6.243], [3.92, 0.026, -6.243], [0.009, 3.942, -6.266], [0.01, -0.02, -6.267], [3.921, 5.881, -4.852], [3.921, 1.96, -4.852], [0.0, 5.881, -4.852], [0.0, 1.96, -4.852], [5.881, 1.96, -3.465], [5.881, 5.881, -3.465], [1.96, 1.96, -3.465], [1.96, 5.881, -3.465], [5.881, 3.921, -2.079], [5.881, 0.0, -2.079], [1.96, 3.921, -2.079], [1.96, 0.0, -2.079], [0.0, 0.0, -0.693], [0.0, 3.921, -0.693], [3.921, 0.0, -0.693], [3.921, 3.921, -0.693], [0.0, 1.96, 0.693], [0.0, 5.881, 0.693], [3.921, 1.96, 0.693], [3.921, 5.881, 0.693], [1.96, 5.881, 2.079], [1.96, 1.96, 2.079], [5.881, 5.881, 2.079], [5.881, 1.96, 2.079], [1.96, 0.0, 3.465], [1.96, 3.921, 3.465], [5.881, 0.0, 3.465], [5.881, 3.921, 3.465], [3.921, 3.921, 4.852], [3.921, 0.0, 4.852], [7.841, 3.921, 4.852], [7.841, 0.0, 4.852], [3.921, 5.879, 6.206], [3.921, 1.96, 6.279], [7.841, 5.879, 6.207], [7.842, 1.96, 6.281], [1.96, 5.874, 7.574], [5.879, 5.874, 7.574], [1.962, 1.957, 7.703], [5.88, 1.957, 7.703], [1.958, 7.798, 9.017], [5.879, 7.798, 9.017], [1.96, 3.951, 9.025], [5.881, 3.951, 9.025], [7.839, 7.074, 10.257], [3.918, 7.074, 10.256], [7.841, 4.692, 10.258], [3.92, 4.692, 10.258], [1.957, 3.83, 12.148], [5.877, 3.83, 12.148], [5.876, 0.084, 12.15], [1.956, 0.084, 12.15], [7.839, 1.956, 12.166], [3.918, 1.956, 12.165], [7.836, 5.877, 12.566], [3.916, 5.877, 12.566], [5.874, 5.878, 14.469], [1.953, 5.878, 14.469], [3.914, 3.879, 14.474], [7.835, 3.88, 14.473], [7.834, 0.037, 14.475], [3.913, 0.037, 14.476], [1.954, 1.959, 14.483], [5.874, 1.959, 14.483], [5.874, 3.916, 16.678], [5.874, 7.844, 16.68], [1.953, 3.916, 16.678], [1.953, 7.844, 16.68], [7.835, 1.959, 16.762], [7.835, 5.88, 16.738], [3.914, 1.959, 16.766], [3.914, 5.88, 16.74], [3.914, 3.928, 18.843], [3.914, 7.83, 18.843], [7.834, 3.925, 18.843], [7.834, 7.834, 18.843], [5.876, 5.878, 18.843], [5.879, 1.958, 18.847], [1.954, 5.878, 18.843], [1.951, 1.958, 18.847], [3.919, 5.879, 20.947], [3.919, 1.958, 20.928], [-0.001, 5.879, 20.94], [-0.001, 1.959, 20.941], [5.877, 3.917, 20.99], [5.877, 7.841, 20.989], [1.96, 3.916, 20.992], [1.96, 7.842, 20.991]]}, "structure_relaxed_in_r2scan": {"lattice_angstrom": [[7.841, 0.0, 0.0], [0.0, 7.841, 0.0], [0.004, -0.001, 36.201]], "species": ["Al", "Al", "Al", "Al", "Al", "Al", "Al", "Al", "Al", "Al", "Al", "Ge", "Zr", "Zr", "Zr", "Zr", "Si", "Si", "Si", "Ge", "Zr", "Ge", "Ge", "Ge", "Ge", "Si", "Si", "Si", "Si", "Ge", "Ge", "Ge", "Ge", "Si", "Si", "Si", "Si", "Ge", "Ge", "Ge", "Ge", "Si", "Si", "Si", "Si", "Ge", "Ge", "Ge", "Ge", "Si", "Si", "Si", "Si", "Ge", "Ge", "Ge", "Ge", "Si", "Si", "Si", "Si", "Ge", "Ge", "Ge", "Ge", "Si", "Si", "Si", "Si", "Ge", "Ge", "Ge", "Ge", "Si", "Si", "Si", "Si", "Zr", "Zr", "Zr", "Zr", "Ge", "Ge", "Al", "Al", "Al", "Al", "Al", "Al", "Al", "Al", "Al", "Al", "Al", "Al", "Al", "Al", "Zr", "Zr", "Zr", "Zr", "Al", "Al", "Al", "Al", "Al", "Al", "Al", "Al", "Zr", "Zr", "Zr", "Zr", "Al", "Al", "Al", "Al"], "cartesian_positions_angstrom": [[1.93, 5.882, -13.084], [3.908, 0.044, -13.052], [1.999, 1.961, -13.058], [3.908, 3.878, -13.053], [5.882, 5.882, -13.074], [5.818, 1.961, -13.052], [7.826, 7.848, -13.07], [7.826, 3.915, -13.07], [3.897, 5.882, -11.247], [7.83, 1.961, -11.223], [7.833, 5.882, -11.138], [3.917, 1.961, -10.571], [5.865, 0.015, -10.689], [5.866, 3.907, -10.689], [1.959, 3.9, -10.692], [1.959, 0.022, -10.692], [2.651, 5.881, -8.94], [1.139, 1.961, -8.892], [6.668, 1.961, -8.893], [5.032, 5.881, -8.864], [7.828, 5.881, -8.279], [2.016, 0.072, -7.688], [2.015, 3.849, -7.688], [5.84, 3.82, -7.646], [5.841, 0.101, -7.646], [3.916, 3.899, -6.229], [3.916, 0.022, -6.228], [0.016, 3.92, -6.265], [0.016, 0.001, -6.265], [3.921, 5.881, -4.852], [3.921, 1.96, -4.852], [0.0, 5.881, -4.852], [0.0, 1.96, -4.852], [5.881, 1.96, -3.465], [5.881, 5.881, -3.465], [1.96, 1.96, -3.465], [1.96, 5.881, -3.465], [5.881, 3.921, -2.079], [5.881, 0.0, -2.079], [1.96, 3.921, -2.079], [1.96, 0.0, -2.079], [0.0, 0.0, -0.693], [0.0, 3.921, -0.693], [3.921, 0.0, -0.693], [3.921, 3.921, -0.693], [0.0, 1.96, 0.693], [0.0, 5.881, 0.693], [3.921, 1.96, 0.693], [3.921, 5.881, 0.693], [1.96, 5.881, 2.079], [1.96, 1.96, 2.079], [5.881, 5.881, 2.079], [5.881, 1.96, 2.079], [1.96, 0.0, 3.465], [1.96, 3.921, 3.465], [5.881, 0.0, 3.465], [5.881, 3.921, 3.465], [3.921, 3.921, 4.852], [3.921, 0.0, 4.852], [7.841, 3.921, 4.852], [7.841, 0.0, 4.852], [3.919, 5.881, 6.225], [3.919, 1.96, 6.267], [7.839, 5.881, 6.226], [7.84, 1.96, 6.267], [1.959, 5.881, 7.595], [5.878, 5.881, 7.595], [1.959, 1.96, 7.678], [5.878, 1.96, 7.678], [1.956, 7.815, 9.036], [5.878, 7.815, 9.036], [1.956, 3.947, 9.036], [5.878, 3.947, 9.036], [7.837, 7.053, 10.257], [3.917, 7.053, 10.257], [7.837, 4.709, 10.257], [3.917, 4.709, 10.257], [1.956, 3.845, 12.149], [5.876, 3.845, 12.149], [5.876, 0.076, 12.149], [1.956, 0.075, 12.149], [7.837, 1.96, 12.082], [3.916, 1.96, 12.082], [7.836, 5.881, 12.596], [3.916, 5.881, 12.6], [5.876, 5.881, 14.513], [1.955, 5.881, 14.513], [3.914, 3.88, 14.481], [7.836, 3.88, 14.478], [7.835, 0.04, 14.478], [3.914, 0.04, 14.481], [1.954, 1.96, 14.504], [5.875, 1.96, 14.505], [5.874, 3.917, 16.67], [5.874, 7.845, 16.67], [1.954, 3.917, 16.67], [1.954, 7.845, 16.67], [7.835, 1.96, 16.753], [7.835, 5.881, 16.752], [3.914, 1.96, 16.758], [3.914, 5.881, 16.75], [3.914, 3.928, 18.821], [3.914, 7.834, 18.821], [7.834, 3.923, 18.824], [7.834, 7.839, 18.824], [5.871, 5.881, 18.817], [5.877, 1.96, 18.82], [1.956, 5.881, 18.817], [1.952, 1.96, 18.819], [3.914, 5.881, 20.903], [3.913, 1.96, 20.891], [-0.008, 5.881, 20.886], [-0.007, 1.96, 20.9], [5.871, 3.917, 20.968], [5.871, 7.845, 20.968], [1.956, 3.917, 20.967], [1.956, 7.845, 20.967]]}}], "notes_on_the_results": {"notes": ["at electron barriers under 0.13 eV the Fermi level is inside r²SCAN's own conduction band, whose electrons may hold the barrier up", "in its cell the two crystals have mixed, so the interface isn't abrupt: the barrier there is that of the mixed layer found, and not of the contact's own crystal and face, and the interface energy includes the heat of that reaction, as far as this thin cell and short search let it go", "the search could add or remove atoms at the chemical potentials given, as if from a reservoir, and the interface energy includes what that gained; had the two crystals been their only source, with pure elements left over, the same cells would give 1.23 J/m², or less if those elements reacted in turn"]}, "run_times": ["structure search with the learned potential PET-MAD, 2 runs (117 to 159 atoms): 550 to 948 s each on 16 vCPUs (AMD EPYC, Intel Xeon).", "r²SCAN relaxation in our DFT code (117 atoms): 70 s on 16 vCPUs (AMD EPYC).", "r²SCAN single point in our DFT code (117 atoms): 204 s on 16 vCPUs (AMD EPYC)."]}